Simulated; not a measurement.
{"formula": "LiMnOsO6", "space_group": "C2", "property": "magnetic ground state among collinear orders", "method": {"name": "r²SCAN", "program": "dft", "known_error": "On insulators without a U in our tests, it told rightly whether a magnet has a net moment or is an antiferromagnet in 124 of 135, missed measured ordered moments by 0.4 μB on average, and gave an order to 9 of 22 that really have none. Its competing phases and elements may have used any of our builds. Put on one zero, their energies agreed within 0.13 meV per atom in nine of ten, but about one magnetic run in fifty ended in another state."}, "notes": ["The moments are spins alone, and a site's is that within a sphere whose radius is about 0.4 of its atom's shortest bond. That holds only a third to three quarters of a 4d or 5d ion's spin.", "A label such as O1 counts that element's sites, in the structure's order.", "The values with spin–orbit coupling rest on a further run, with no atom moved and the spins started along c. All the others leave it out.", "With spin–orbit coupling a gap in r²SCAN is usually too narrow, so it needn't be nearer the real one than the gap without.", "The magnetic orders were compared without spin–orbit coupling, which is strong on Os, and can change which is lowest."], "caution": "Some of these results are doubtful; see the notes after them.", "values": {"magnetic_order": "antiferromagnetic", "kind_of_order_is_decided_in_this_method": false, "net_moment_μB_per_formula_unit": 0.0, "site_moments_μB": {"Mn": [2.42, -2.42], "Os": [0.4, -0.4], "O1": [0.08, -0.08]}, "with_spin_orbit": {"sizes_of_spin_moments_μB": {"Mn": 2.42, "Os": 0.37}}, "without_it_on_the_same_k_points": {"sizes_of_spin_moments_μB": {"Mn": 2.42, "Os": 0.4}}, "list_of_orders": [{"order": "the ground state's order (spins opposed in none of the Mn–Os pairs at 2.89 Å, all at 2.91 Å and all of the Mn–Mn pairs at 5.01 Å)", "energy_meV_per_magnetic_atom": -35}, {"order": "spins opposed in none of the Mn–Os pairs at 2.89 Å, all at 2.91 Å and half of the Mn–Mn pairs at 5.01 Å", "energy_meV_per_magnetic_atom": -35}, {"order": "spins opposed in none of the Mn–Os pairs at 2.89 Å, all at 2.91 Å and none of the Mn–Mn pairs at 5.01 Å", "energy_meV_per_magnetic_atom": -34}, {"order": "spins opposed in all of the Mn–Os pairs at 2.89 Å, all at 2.91 Å and all of the Mn–Mn pairs at 5.01 Å", "energy_meV_per_magnetic_atom": -3.4}, {"order": "Mn opposed to Os (spins opposed in all of the Mn–Os pairs at 2.89 Å, all at 2.91 Å and none of the Mn–Mn pairs at 5.01 Å)", "energy_meV_per_magnetic_atom": -3.2}, {"order": "parallel spins", "energy_meV_per_magnetic_atom": 0}]}, "structure": {"cell": {"a": 4.942, "b": 8.822, "c": 4.991, "beta": 105.21}, "sites": [["Li", "2a", 0, 0, 0], ["Mn", "2b", 0, 0.5503, 0.5], ["Os", "2b", 0, 0.2202, 0.5], ["O", "4c", 0.1921, 0.3848, 0.703], ["O", "4c", 0.2383, 0.1795, 0.2728], ["O", "4c", 0.2468, 0.0785, 0.7199]], "relaxed_in": "r²SCAN", "starting_structure": "a calculated one from the Open Quantum Materials Database"}, "ground_state": {"method": "r²SCAN", "program": "dft", "energy_above_hull_meV_per_atom": 136}, "notes_on_the_results": {"notes": ["A second start reached a lower form with another magnetic state, so the kind of order isn't decided.", "By their coarse meshes of k-points, the list's energies can be several meV off.", "Started from a learned potential's guess instead, DFT relaxes the crystal into another form, with space group P312 and 10.73 Å³ per atom, which is 8 meV per atom lower, and which the energy above the hull doesn't count. That form is ferrimagnetic, with moments of up to 2.36 μB within atomic spheres.", "Spins are parallel out to 2.89 Å, and opposed in all of the Mn–Os pairs at 2.91 Å.", "This is the lowest state found from 19 collinear starts. The list's distances and energies, per Mn or Os atom, are from rougher runs with fewer k-points, on the structure relaxed from parallel spins. With the two compared states relaxed and with the full k-points, this state lies 39 meV per Mn or Os atom below parallel spins. The list leaves out further states, from −23 up. In the list, the state at −3.2 is a metal.", "Without a U, the gap in r²SCAN of a compound with moments on an open d shell can be several times too narrow."]}}